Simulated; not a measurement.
{"formula": "Pd2CuSn", "space_group": "Pmma", "property": "orbital make-up of the electronic states", "method": {"name": "r²SCAN, with Löwdin's projections of the states", "program": "our DFT code", "known_error": "In our tests on 61 crystals, our DFT code and VASP agreed within 0.05 eV on a centre and 1 point on a share nine times in ten, but another choice of orbitals often changes a share by 10 to 60% of itself, and typically moves a centre by 0.1 eV, or by 0.3 for an early metal's d and 0.7 for a metal's p."}, "notes": ["Our DFT code projects the states on free atoms' orbitals, made orthogonal by Löwdin's method, and our own script averages over energy, so counts and shares are approximate.", "A shell's centre is the mean energy of the middle 80% of its filled states, over all its element's atoms, and its marks are the means around their 10% and 90% points. Its count includes its share of the bonds, so a formally empty shell has one too.", "Energies are from the Fermi level, and states are counted down to −12 eV, or −17 for Sn 5s and Sn 5p. A shell may have gaps between its marks, so its centre is a mean and needn't be a level. Weight in a distant band can pull a mark far out, and the centre too.", "Densities of states are of both spins, and are converged to about 5%, except beside narrow peaks and in dips. Those at the Fermi level are averaged over about 0.1 eV, so beside a steep edge they take in its tail.", "The rest of the states lies in shells that aren't named, such as most elements' outer s, or in no orbital, as between the atoms. Most metals' empty p shells aren't projected on, so their neighbours' counts and shares take in part of that weight.", "These states are calculated without spin–orbit coupling, which would split Sn 5p."], "values": {"filled_shells": {"Pd 4d": {"electrons_per_atom": 9.4, "centre_eV": -3.26, "lower_mark_eV": -5.1, "upper_mark_eV": -1.5}, "Cu 3d": {"electrons_per_atom": 9.8, "centre_eV": -3.05, "lower_mark_eV": -4.4, "upper_mark_eV": -2.0}, "Sn 5s": {"electrons_per_atom": 1.4, "centre_eV": -8.12, "lower_mark_eV": -10.2, "upper_mark_eV": -1.6}, "Sn 5p": {"electrons_per_atom": 2.7, "centre_eV": -4.4, "lower_mark_eV": -6.6, "upper_mark_eV": -0.7}}, "states_at_the_fermi_level_per_eV_per_atom": 0.56, "mean_states_per_eV_per_atom_in_ranges_from_the_fermi_level": {"−1.5 to 0 eV": 0.48, "−0.3 to 0 eV": 0.44, "0 to 0.3 eV": 0.5, "0 to 1.5 eV": 0.35}, "shares_at_the_fermi_level_percent": {"Pd 4d": 40, "Sn 5p": 35, "Cu 3d": 9, "Sn 5s": 3, "the rest": 14}, "states_at_the_fermi_level_per_eV_per_atom_of_its_element": {"Pd 4d": 0.45, "Cu 3d": 0.2, "Sn 5s": 0.057, "Sn 5p": 0.78}}, "structure": {"cell": {"a": 7.859, "b": 3.924, "c": 7.983}, "sites": [["Pd", "2e", 0.25, 0, 0.0026], ["Pd", "2f", 0.25, 0.5, 0.261], ["Pd", "4i", 0.0134, 0, 0.7383], ["Cu", "2e", 0.25, 0, 0.4953], ["Cu", "2f", 0.25, 0.5, 0.7466], ["Sn", "2b", 0, 0.5, 0], ["Sn", "2d", 0, 0.5, 0.5]], "relaxed_in": "r²SCAN", "starting_structure": "a calculated one from the Materials Cloud three-dimensional crystals database, as copied in the data set Massive Atomic Diversity"}, "ground_state": {"method": "r²SCAN", "program": "our DFT code", "energy_above_hull_meV_per_atom": 73, "magnetic_order": "none"}, "notes_on_the_results": {"notes": ["Within 1.5 eV of the Fermi level the density of states, per eV and atom and averaged over about 0.1 eV, is highest (1.08) at −1.30 eV. Within 1.5 eV of the Fermi level it is lowest (0.12) at −0.70 eV.", "The remaining notes are on the crystal's structure and ground state.", "Another structure of this formula, one from Alexandria in space group Pmmn, lies 63 meV per atom below the crystal."]}, "run_times": {"this_property": ["Our DFT code, r²SCAN single point with density of states (16 atoms, 225 k-points, 1,377-point k-mesh for the density of states): 56 s on 16 vCPUs (AMD EPYC)."]}}